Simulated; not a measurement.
{"formula": "Ba2Ti6O11N2", "space_group": "Cm", "property": "refractive index and optical absorption", "method": {"name": "r²SCAN by independent particles, moved to HSE06's gap, without excitons, local fields, phonons or spin–orbit coupling", "program": "dft", "known_error": "In our tests on 54 crystals with direct gaps over 1.2 eV, it missed the refractive index measured below the gap by 3% on average, while Abbe numbers were about a quarter too high, and absorption near the edge was often only half the measured."}, "notes": ["The onsets share the error of HSE06's gap. In our tests on 25 oxides of early transition metals to which it gave 2 to 4 eV, HSE06 missed the measured gap, mostly an edge of absorption, by 0.4 eV on average, and was usually too wide.", "Coordinates of k are in the reciprocal axes of the conventional cell.", "The remaining notes are on the crystal's structure and ground state.", "The gap in r²SCAN is typically 20 to 30% too narrow, by our tests."], "structure": {"cell": {"a": 15.221, "b": 3.918, "c": 9.153, "beta": 98.54}, "sites": [["Ba", "2a", 0, 0, 0], ["Ba", "2a", 0.1007, 0, 0.5428], ["Ti", "2a", 0.3035, 0, 0.9874], ["Ti", "2a", 0.3852, 0, 0.3248], ["Ti", "2a", 0.4328, 0, 0.6761], ["Ti", "2a", 0.6764, 0, 0.8675], ["Ti", "2a", 0.7252, 0, 0.1939], ["Ti", "2a", 0.7892, 0, 0.532], ["O", "2a", 0.2544, 0, 0.1976], ["O", "2a", 0.3127, 0, 0.5251], ["O", "2a", 0.3874, 0, 0.8526], ["O", "2a", 0.427, 0, 0.1545], ["O", "2a", 0.4799, 0, 0.4708], ["O", "2a", 0.5491, 0, 0.7625], ["O", "2a", 0.6231, 0, 0.0645], ["O", "2a", 0.687, 0, 0.3836], ["O", "2a", 0.7191, 0, 0.6717], ["O", "2a", 0.8534, 0, 0.3375], ["O", "2a", 0.9146, 0, 0.6504], ["N", "2a", 0.19, 0, 0.8693], ["N", "2a", 0.79, 0, 0.0114]], "relaxed_in": "r²SCAN", "starting_structure": "a calculated one from the Materials Project"}, "values": {"refractive_index_at_long_wavelengths": 2.33, "electronic_permittivity": 5.43, "refractive_index_at_589_nm": 2.46, "refractive_index_at_589_nm_by_polarisation": {"at 26° from a": 2.33, "at 34° from c": 2.44, "along b": 2.6}, "birefringence_at_long_wavelengths": 0.178, "birefringence_at_589_nm": 0.272, "abbe_number": 12, "onset_of_direct_absorption_at_1_per_μm_eV": 3.13, "onset_above_band_gap_eV": 0.05, "onset_of_direct_absorption_at_10_per_μm_eV": 3.18, "direct_absorption_at_589_nm_per_μm": 0, "efficiency_of_an_ideal_solar_cell_0.5_μm_thick_by_direct_absorption_percent": 3.2}, "ground_state": {"method": "r²SCAN", "program": "dft", "energy_above_hull_meV_per_atom": 17, "magnetic_order": "none"}, "notes_on_the_results": {"notes": ["Every transition is moved up by 0.90 eV, which makes the least direct gap 3.13 eV, as in HSE06. The band gap in HSE06 is 3.08 eV, and without phonons nothing is absorbed between the two.", "The transition across r²SCAN's least direct gap, at a point near k = (0, 0.04, 0), is weak: its Kane energy 2|p|²/m is 0.17 eV, as a mean over polarisations. The first transition at that point whose mean Kane energy is 1 eV or more lies 2.78 eV higher. But absorption is strong just above that gap, so the transition across the least direct gap doesn't describe the edge.", "Some polarisation reaches 1 per μm at 3.13 eV, and at 3.37 eV all of them do, a spread of 0.24 eV. The first polarisation lies at 30° from c and the last at 21° from a, 90° apart.", "Up to 10 eV, the mean ε₂, smoothed, has peaks of 3.2 at 3.6 eV, 6.2 at 6.1 eV and 5.7 at 8.4 eV.", "Sunlight (AM1.5G) offers 1.4 mA/cm² above the band gap of 3.08 eV, of which a film 500 nm thick on a mirror, with no reflection at its front, absorbs 1.2. With only the radiative loss of a perfect absorber with that gap, a film's efficiency would be 3.2%."]}, "run_times": {"this_property": ["HSE06 single point with band energies (21 atoms, 36 k-points, bands at 5 k-points): 58 s on 16 vCPUs (AMD EPYC).", "r²SCAN single point with independent-particle optics, 2 runs (21 atoms, 60 k-points): 59 s (1 k-point for the optics, 70 empty bands) and 16 min (100 empty bands) on 4 vCPUs (AMD EPYC).", "Together these used 83 vCPU-minutes."]}}